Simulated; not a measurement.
{"formula": "TaIrTe4", "space_group": "Cm", "property": "plasma frequency and Fermi velocity", "method": {"name": "r²SCAN+rVV10", "program": "The DFT code and BoltzTraP2 26.3.1", "known_error": "In our tests on 28 metals, its plasma frequencies missed the measured ones by 13% in the median and were mostly too high, most of all in the magnets Fe and FeSn, at 1.7 and 2.6 times the measured."}, "notes": ["BoltzTraP2 interpolated the bands from 947 irreducible k-points. The sums over the Fermi surface are at 300 K, without spin–orbit coupling. The plasma frequency is Drude's, unscreened. All electrons are taken to have one mean free path λ, which isn't calculated. Correlations that make electrons heavier are left out."], "caution": "Some of these results are doubtful; see the notes after them.", "values": {"plasma_frequency_eV": 0.8, "rms_fermi_velocity_1e5_m_per_s": 3.07, "resistivity_times_mean_free_path_1e-16_ohm_m2": 246, "lowest_plasma_frequency_eV": 0.57, "highest_plasma_frequency_eV": 1.06, "resistivity_times_mean_free_path_along_best_axis_1e-16_ohm_m2": 160, "resistivity_times_mean_free_path_along_worst_axis_1e-16_ohm_m2": 458}, "structure": {"cell": {"a": 13.897, "b": 3.819, "c": 6.25, "beta": 103.97}, "sites": [["Ir", "2a", 0, 0, 0], ["Ta", "2a", 0.489, 0, 0.6137], ["Te", "2a", 0.0995, 0, 0.4322], ["Te", "2a", 0.3974, 0, 0.1462], ["Te", "2a", 0.6358, 0, 0.971], ["Te", "2a", 0.8486, 0, 0.6346]], "relaxed_in": "r²SCAN+rVV10", "starting_structure": "a calculated one from the Alexandria database"}, "ground_state": {"method": "r²SCAN+rVV10", "program": "dft", "energy_above_hull_meV_per_atom": 9, "magnetic_order": "none"}, "notes_on_the_results": {"notes": ["The plasma frequency is 1.06 eV along b, 0.70 at 13° from the normal to the bc plane and 0.57 at 13° from c, with a root mean square of 0.80. On their own k-mesh, these sums have 0.070 states per eV and atom at the Fermi level.", "The resistivity times λ is 160 × 10⁻¹⁶ Ω m² along b, 265 at 11° from the normal to the bc plane and 458 at 11° from c, with a harmonic mean of 246.", "In this method it has few carriers, whose number rests on a slight overlap of the bands, so these figures are only rough.", "The remaining notes are on the crystal's structure and ground state.", "The crystal lies 9 meV per atom above another structure of this formula, one from the Materials Project in space group Pmn2_1."]}, "run_times": {"this_property": ["r²SCAN+rVV10 single point with band energies, 5 runs (6 atoms, 336 k-points): from 14 s (bands at 128 k-points) to 22 s (bands at 947 k-points) on 16 vCPUs (AMD EPYC), summing to 83 s.", "BoltzTraP2, band interpolation and Boltzmann transport, 3 runs (6 atoms, 3 bands): from 4 s (128 irreducible k-points) to 5 s (947 irreducible k-points) on 4 vCPUs (AMD EPYC), summing to 13 s.", "Together these used 23 vCPU-minutes."]}}